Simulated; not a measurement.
{"formula": "AgAu8Ga6", "space_group": "R-3", "property": "optical response and colour of a metal", "method": {"name": "r²SCAN", "program": "dft", "known_error": "In our tests on 21 metals, its reflectance near 633 nm missed the measured one by 4 percentage points in the median, but by 19 to 28 in copper, TiN and AuAl₂, and in an earlier test by 38 in VN."}, "notes": ["The spectrum is that of independent particles, without local fields or spin–orbit coupling. The free electrons' damping isn't calculated, but taken as 0.1 eV. The transitions between bands are smeared by 0.1 eV, and their lifetimes, which would smooth peaks and dips, are left out.", "A reflectance is a flat surface's at normal incidence, and the colour is that of its mirror reflection in daylight. They and ε are means over polarisations. The film is free-standing and has that mean ε, and the sunlight is AM1.5G. The sphere is far smaller than the wavelength, and a value for a range is a mean over photon energy.", "r²SCAN puts the filled d bands of Au too high, so any transitions from them begin too low, in a true metal by some tenths of an eV.", "The lowest plasmon is taken as the first energy at which ε₁ rises through zero with an ε₂ under 2, or under 5 if that zero is sharp. The strongest peak of energy loss can lie far higher. Over 8 eV ε₁ often grazes zero, so the plasmon can be many eV wide, and another zero could have counted. Its energy hasn't been tested against measurement."], "structure": {"cell": {"a": 7.626, "c": 16.738}, "sites": [["Ag", "3a", 0, 0, 0], ["Au", "6c", 0, 0, 0.3478], ["Au", "18f", 0.0127, 0.3543, 0.4079], ["Ga", "18f", 0.0042, 0.3501, 0.2287]], "relaxed_in": "r²SCAN", "starting_structure": "a calculated one from the Alexandria database"}, "values": {"unscreened_plasma_energy_of_free_electrons_eV": 6.71, "least_unscreened_plasma_energy_over_polarisations_eV": 6.59, "polarisation_of_plasmon_and_onset": "none, as they are those of the mean ε", "lowest_plasmon_eV": 11.77, "interband_onset_eV": null, "reflectance_percent": {"450 nm": 71, "550 nm": 74, "633 nm": 80, "650 nm": 80}, "permittivity_at_633_nm": {"ε1": -22, "ε2": 15}, "interband_ε2": {"0.5 eV": 81, "0.75 eV": 55, "1 eV": 43, "1.25 eV": 38, "1.5 eV": 30, "2 eV": 14, "3 eV": 7.6, "5 eV": 4.5}, "plasmonic_quality_−ε1/ε2_at_633_nm": 1.5, "colour_CIELAB": {"L*": 89, "a*": 2, "b*": 3, "C*": 4}, "sunlight_absorbed_by_an_opaque_piece_percent": 21, "daylight_through_a_10_nm_film_percent": 25, "width_of_hyperbolic_range_eV": 0.0, "absorption_of_a_small_sphere_in_water_um2_per_um3": {"400 to 700 nm": 14, "700 to 1350 nm": 2.3}, "mean_interband_ε2_from_800_to_2500_nm": 47}, "ground_state": {"method": "r²SCAN", "program": "dft", "energy_above_hull_meV_per_atom": 43, "magnetic_order": "none"}, "notes_on_the_results": {"notes": ["The free electrons' plasma energy is 6.71 eV (6.8 across c and 6.6 along c). With the transitions between bands, the lowest plasmon lies at 11.77 eV, where the mean ε₁ rises through zero and ε₂, with the free electrons' part, is 1.5.", "The mean ε₂ of the transitions between bands is already over 1 at 0.3 eV, the lowest energy that is looked at, so no onset is given. A clear window, in which it stays under 1 just above the plasmon, is looked for only where the plasmon lies under 5 eV.", "At 633 nm, depending on the polarisation, it reflects 79% across c and 82% along c, a contrast of 4 points by the unrounded values.", "The absorption of a small sphere of it in water has no strong, clear peak between 0.5 and 5 eV, but rises to 106 μm² per μm³ by 5 eV. The sphere's plasmon needs ε₁ near −3.5 and a small ε₂."]}, "run_times": {"this_property": ["r²SCAN single point with independent-particle optics (15 atoms, 6×6×6 k-mesh, 208 bands, k·p interpolation between the k-points): 88 s on 16 vCPUs (Intel Xeon)."]}}